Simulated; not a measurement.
{"formula": "CdSnF6", "space_group": "R-3", "property": "point defect", "of": {"defect": "interstitial F"}, "method": {"name": "HSE06 supercell at one k-point, with the atoms held where r²SCAN left them after a search in PBEsol, and corrected for its size", "program": "VASP 6.6.1, with our DFT code for the band gap and the permittivities, and pydefect 0.10.1 for the correction"}, "notes": ["Charges from +1 to −1 were calculated, in a supercell of 48 atoms whose images lie 9.5 Å apart. There, at one mean-value k-point, away from Γ, VASP relaxed eleven defect structures with PBEsol, and then, with r²SCAN, the best at each charge that the defect held. A relaxation stops, often at its first step in the second functional, once it is predicted to gain under 4 meV more in the first or 8 meV in the second, and that gain is counted. One that runs out of steps may have up to 50 meV left. The size correction (after Kumagai and Oba) uses a static permittivity of 5.4 to 6.0 by axis.", "VASP then ran HSE06 on three of the defect's structures and on the perfect cell, with the atoms held. Those are the states that were stable in r²SCAN or might become so, and the hybrid hasn't tested any other charge. The valence-band top is the perfect cell's highest level, moved by r²SCAN's step from its k-point to the true top, and the gap of 6.3 eV is HSE06's by our DFT code. These values leave out spin–orbit coupling, which hardly changes the ground state's gap.", "Each charge's spin was chosen at a k-point that splits degenerate levels, and in PBEsol unless another came close there, so a higher one may be the true one. Only its likeliest places were calculated, so a lower one may have been missed. Only the nearest neighbours are listed, so longer bonds may be left out.", "The remaining notes are on the crystal's structure and ground state.", "The gap of a halide in r²SCAN is typically 25 to 35% too narrow, by our tests."], "caution": "Some of these results are doubtful; see the notes after them.", "structure": {"cell": {"a": 5.287, "c": 14.849}, "sites": [["Cd", "3a", 0, 0, 0], ["Sn", "3b", 0, 0, 0.5], ["F", "18f", 0.0158, 0.3109, 0.5775]], "relaxed_in": "r²SCAN", "starting_structure": "a calculated one from the Materials Project"}, "values": {"host_band_gap_eV": 6.25, "stable_charges": [1, 0, -1], "transition_levels": [{"charges": "+1/0", "above_valence_band_eV": 1.15, "below_conduction_band_eV": 5.1}, {"charges": "0/-1", "above_valence_band_eV": 2.35, "below_conduction_band_eV": 3.9}]}, "ground_state": {"method": "r²SCAN", "program": "our DFT code", "energy_above_hull_meV_per_atom": 0, "magnetic_order": "none"}, "notes_on_the_results": {"notes": ["As the Fermi level rises through the gap, the defect's charge goes from +1 to 0, then −1. (+1/0) lies 1.15 eV above the valence-band top and 5.10 eV below the conduction-band bottom. (0/−1) lies 2.35 eV above the valence-band top and 3.90 eV below the conduction-band bottom.", "Counting from the valence-band top, the study from r²SCAN's energies, in the same gap, has (+1/0) at 1.28 eV; (0/−1) at 2.40 eV.", "At a charge of −1, it has 1 Sn at 2.06 Å, 1 Cd at 2.27 Å and 2 F at 2.39 to 2.46 Å, and one F atom has moved 0.9 Å away from it. At a charge of 0, with one unpaired electron and 93% of the atoms' spin on two F, it has 1 F at 1.95 Å, 1 Sn at 2.16 Å and 1 Cd at 2.32 Å, and one F atom has moved 0.9 Å away from it. At a charge of +1, it has 2 F at 1.66 to 1.75 Å.", "At a charge of +1, HSE06 leaves a force of 1.0 eV/Å, net of any in the perfect cell, on an atom, so that state might gain up to some tenths of an eV by relaxing.", "In the study in r²SCAN, the last hole at a charge of +1 is bound hardly more deeply, if at all, than one that traps itself in the perfect crystal, which gains 1.47 eV with its self-interaction avoided. So it may belong or pass to the host, and that charge may not be stable. HSE06 often makes so wide a gap too narrow, by a few tenths of an eV or, in the widest, by over 2 eV, so levels may lie further from one edge or both than is given, and one just inside the true gap may be missed."], "on_the_method": {"known_error": "This sort of defect wasn't checked systematically, but donors' levels deeper than 0.1 eV were 0.3 eV from measured ones on average, and anion vacancies' 0.5 eV."}}, "run_times": {"this_property": ["Our DFT code, r²SCAN single point (8 atoms, 98 k-points): 4 s on 4 vCPUs (AMD EPYC 9R45).", "Our DFT code, HSE06 single point with band energies (8 atoms, 50 k-points, bands at 1 k-point): 19 s on 16 vCPUs (AMD EPYC).", "Our DFT code, r²SCAN single point with band energies (8 atoms, 196 k-points, bands at 4 k-points): 7 s on 4 vCPUs (Intel Xeon).", "Our DFT code, r²SCAN DFPT Γ-point phonons, permittivity and Born charges with their ground state (8 atoms, 98 k-points, further k-points of its own for the field's response): 18 s on 16 vCPUs (AMD EPYC).", "pydefect, finite-size charge corrections, 14 runs: 2 to 3 s each on 4 vCPUs (AMD EPYC), summing to 37 s.", "Its runs, timed or not, include those on the perfect crystal, and the semilocal search for the defect's structures."]}}